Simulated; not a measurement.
{"formula": "Fe3Ni", "space_group": "I4/mmm", "property": "electric field gradients and quadrupole couplings", "method": {"name": "r²SCAN", "program": "our DFT code", "known_error": "In our tests on 74 crystals, none a known magnet or with a U, 83 quadrupole couplings lay typically 10% from the measured ones, but small ones can be far off, and in four salts with nearly degenerate d orbitals Fe's Mössbauer splittings were mostly 1.6 to 3 times too large."}, "notes": ["The gradients are for atoms at rest. Vzz is the tensor's principal value of largest size. A coupling is the size of eQVzz/h, for the isotope's tabulated quadrupole moment Q (Stone, IAEA, INDC(NDS)-0833, 2021). A site's number counts its element's sites in the structure's order.", "The gradient at Ni is less sure than the known error says. In our repeats of gradients over 0.3 × 10²¹ V/m² that passed our other checks, our DFT code's and VASP's sizes differed by over a quarter at 17 of 48 sites of Ni and 12 of 44 of Ir, against 4% of all others.", "The gradients are those of the magnetic state, whose order, uneven filling of the orbitals or slight distortion can give a site a gradient or an asymmetry that the structure's symmetry forbids. Where it makes a site's atoms differ, the largest is given. An NQR line leaves out the hyperfine field of that order, which would split it.", "The remaining notes are on the crystal's structure and ground state.", "r²SCAN puts the magnetic metals Cr, Fe and Co too low in energy beside many of their compounds, so one that has been made can seem unstable, most of all where that element is among its competing phases.", "r²SCAN can give a metal moments that are too large, or that the real one lacks, and can choose the wrong order."], "caution": "Some of these results are doubtful; see the notes after them.", "structure": {"cell": {"a": 3.468, "c": 15.526}, "sites": [["Fe", "4c", 0, 0.5, 0], ["Fe", "4d", 0, 0.5, 0.25], ["Fe", "4e", 0, 0, 0.1249], ["Ni", "4e", 0, 0, 0.3752]], "relaxed_in": "r²SCAN", "starting_structure": "a calculated one from the Alexandria database"}, "values": {"sites": {"Fe1": {"Vzz_1e21_V_per_m2": -2.23, "asymmetry": 0.38}, "Fe2": {"Vzz_1e21_V_per_m2": 1.58, "asymmetry": 0.0}, "Fe3": {"Vzz_1e21_V_per_m2": -1.47, "asymmetry": 0.0}, "Ni": {"Vzz_1e21_V_per_m2": 1.79, "asymmetry": 0.0, "Vzz_axis": "along c", "isotope": "61Ni", "quadrupole_coupling_size_MHz": 7.0, "highest_NQR_line_MHz": 3.5}}}, "ground_state": {"method": "r²SCAN", "program": "our DFT code", "energy_above_hull_meV_per_atom": 74, "magnetic_order": "ferromagnetic"}, "notes_on_the_results": {"notes": ["By Löwdin's projections, Ni's d orbitals hold 8.79 electrons, and dxy + dx²−y² − (dxz + dyz)/2 − dz² is +0.06, with z along the axis of Vzz. These counts move charge from anions to cations, so they compare only between sites with like neighbours, and to about 0.03 electron. A positive imbalance makes Vzz more positive, but uneven p orbitals, which aren't counted, often outweigh it.", "At Fe1, Fe2 and Fe3, a coarser mesh of k-points may change the gradient by up to a quarter, or by 0.04 × 10²¹ V/m² where it is small.", "The remaining notes are on the crystal's structure and ground state.", "Another structure of this formula, one built by analogy with a form of Fe₃Co, in space group P4/mmm, lies 50 meV per atom below the crystal."]}, "run_times": {"this_property": ["Our DFT code, r²SCAN single point with electric field gradients, 2 runs (8 atoms, spin-polarised): 36 s (4,608 k-points) and 43 s (1,944 k-points) on 16 vCPUs.", "Our DFT code, r²SCAN single point (8 atoms, 1,125 k-points, spin-polarised): 2.0 min on 4 vCPUs (Intel Xeon).", "Together these used 29 vCPU-minutes."]}}